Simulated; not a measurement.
{"solid": "Ni2Al3", "about": "A crystal that was tested as a rival to conductors in their atomic layer deposition. It may be unstable, or no solid at these temperatures. It was relaxed from a database's structure, with no shaking. No other forms were searched, so this needn't be the lowest or the usual one.", "method": "Plane-wave PAW DFT, with no Hubbard U or spin–orbit coupling. rev-vdW-DF2 made the structures, and the other functionals are single points on those. Each energy had a search for lower electronic states, and is extrapolated to no smearing. optB88-vdW is close kin to rev-vdW-DF2, so their agreement shows little, and RPBE has no dispersion, which leaves layered and molecular crystals strained or unbound. Every functional's thermal terms come from rev-vdW-DF2's harmonic phonons (by phonopy), at a fixed volume, with no electronic, magnetic or configurational entropy. Melting, sublimation and other changes of phase are ignored.", "lab_check": "Against 26 measured enthalpies of formation of silicides and aluminides, the mean absolute error was 0.032 eV an atom (5.9% of the mean size) in rev-vdW-DF2, 0.046 (8.6%) in r²SCAN+rVV10, 0.049 (9.1%) in optB88-vdW and 0.026 (4.8%) in RPBE. In rev-vdW-DF2, 226 differences between them of over 0.1 eV an atom (0.29 on average) were 15% off, and 100% had the right sign. So rev-vdW-DF2 met our pass mark (0.07 eV an atom and 15%, with differences under 50% off and 85% right in sign). Other solids weren't checked.", "formation_in_eV_an_atom": {"from": "solid Ni and solid Al", "static_energy": {"rev-vdW-DF2": -0.626, "r²SCAN+rVV10": -0.629, "optB88-vdW": -0.647, "RPBE": -0.597}, "agreement_on_that": "The methods agree on the sign, and range over 0.05 eV an atom, or 8% of their mean.", "enthalpy_at_298_K": {"rev-vdW-DF2": -0.623, "r²SCAN+rVV10": -0.626, "optB88-vdW": -0.644, "RPBE": -0.593}, "free_energy_at_200_°C": {"rev-vdW-DF2": -0.604, "r²SCAN+rVV10": -0.608, "optB88-vdW": -0.625, "RPBE": -0.575}, "free_energy_at_300_°C": {"rev-vdW-DF2": -0.6, "r²SCAN+rVV10": -0.604, "optB88-vdW": -0.621, "RPBE": -0.571}, "free_energy_at_400_°C": {"rev-vdW-DF2": -0.596, "r²SCAN+rVV10": -0.6, "optB88-vdW": -0.617, "RPBE": -0.567}}, "in_rev-vdW-DF2": {"space_group": "P-3m1 (164)", "volume_in_Å³_an_atom": 13.72, "shortest_distances_in_Å": {"Al–Al": 2.736, "Al–Ni": 2.432, "Ni–Ni": 2.735}, "structure": {"cell": {"a_Å": 4.023, "b_Å": 4.023, "c_Å": 4.895, "alpha": 90.0, "beta": 90.0, "gamma": 120.0}, "fractional_positions": "Al 0.0000 0.0000 0.0000; Al 0.3333 0.6667 0.6477; Al 0.6667 0.3333 0.3523; Ni 0.3333 0.6667 0.1474; Ni 0.6667 0.3333 0.8526"}, "phonons": {"atoms_in_the_supercell": 40, "highest_in_cm⁻¹_with_no_LO–TO_splitting": 387, "zero_point_energy_in_eV_an_atom": 0.045, "entropy_at_298_K_in_J/K_a_mole_of_formula_units": 120.1}}, "run_times": ["rev-vdW-DF2 relaxation of a crystal (5 atoms): 5 s on 16 vCPUs (AMD EPYC).", "rev-vdW-DF2 single point, with a search for lower electronic states (5 atoms): 9 s on 16 vCPUs (AMD EPYC).", "r²SCAN+rVV10 single point, with a search for lower electronic states (5 atoms): 18 s on 16 vCPUs (AMD EPYC).", "optB88-vdW single point, with a search for lower electronic states (5 atoms): 8 s on 16 vCPUs (AMD EPYC).", "RPBE single point, with a search for lower electronic states (5 atoms): 9 s on 16 vCPUs (AMD EPYC).", "rev-vdW-DF2 forces for phonopy's finite displacements, in the DFT code (40 atoms): 48 s on 16 vCPUs (AMD EPYC)."]}